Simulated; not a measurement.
{"formula": "Zn3InGaO6", "space_group": "R3m", "property": "point defect", "of": {"defect": "Sn on In's site"}, "method": {"name": "r²SCAN supercell at one k-point, searched from several starting structures in PBEsol, corrected for its size, and set against HSE06's band edges", "program": "VASP 6.6.1, with our DFT code for the band edges and the permittivity, and pydefect 0.10.1 for the correction"}, "notes": ["Charges from +1 to −1 were calculated, in a supercell of 99 atoms whose images lie 9.9 Å apart. There, at one mean-value k-point, away from Γ, VASP relaxed ten defect structures with PBEsol, and then, with r²SCAN, the best at each charge that the defect held. A relaxation stops, often at its first step in the second functional, once it is predicted to gain under 4 meV more in the first or 8 meV in the second, and that gain is counted. One that runs out of steps may have up to 50 meV left. The size correction (after Kumagai and Oba) uses a static permittivity of 9.6 to 11.5 by axis.", "The remaining notes are on the crystal's structure and ground state.", "The gap of an oxide of Zn, Cd, In or tetravalent Sn in r²SCAN is often half the real one."], "caution": "Some of these results are doubtful; see the notes after them.", "structure": {"cell": {"a": 3.288, "c": 41.393}, "sites": [["Zn", "3a", 0, 0, 0], ["Zn", "3a", 0, 0, 0.1243], ["Zn", "3a", 0, 0, 0.5197], ["In", "3a", 0, 0, 0.2599], ["Ga", "3a", 0, 0, 0.3955], ["O", "3a", 0, 0, 0.0624], ["O", "3a", 0, 0, 0.1719], ["O", "3a", 0, 0, 0.3481], ["O", "3a", 0, 0, 0.4431], ["O", "3a", 0, 0, 0.5671], ["O", "3a", 0, 0, 0.9528]], "relaxed_in": "r²SCAN", "starting_structure": "a calculated one from the Materials Project"}, "values": {"host_band_gap_eV": 2.8, "stable_charges": [1, 0], "transition_levels": [{"charges": "+1/0", "above_valence_band_eV": 2.77, "below_conduction_band_eV": 0.03, "kind": "shallow donor"}], "formation_energy_with_fermi_level_at_valence_band_top_eV": {"+1": -2.69, "0": 0.08}, "formation_energy_with_fermi_level_in_mid_gap_eV": -1.29, "growth_for_these_energies": {"favours_the_defect": "most", "chemical_potentials_from_elements_at_0_K_eV": {"Sn": 0.0, "In": -0.42}, "in_equilibrium_with": ["the phases into which the crystal would decompose, in its place", "elemental Sn", "solid In₂O₃ from the Materials Project", "solid SnO₂ from the Materials Project"]}}, "ground_state": {"method": "r²SCAN", "program": "our DFT code", "energy_above_hull_meV_per_atom": 14, "magnetic_order": "none"}, "notes_on_the_results": {"notes": ["Aligned by the mean electrostatic potential, HSE06's valence-band top lies 0.92 eV below r²SCAN's, and its conduction-band bottom 0.32 eV above r²SCAN's, whose gap is 1.55 eV with the supercell's settings. Unless it is said below, a deep level stays put while those edges move, so its depth changes by that edge's shift.", "The level (+1/0) is shallow: no deeper state of its electron was found by a search that began in PBEsol, and a hydrogen-like model with a calculated band mass of 0.23 free-electron masses binds it by roughly 0.03 eV.", "At a charge of +1, it has 6 O at 2.10 Å, where In had 6 O at 2.19 Å.", "These energies put the crystal 14 meV per atom above its competing phases of other formulas, which is within the functional's error, so it is taken as level with them, which narrows the chemical potentials' range or fixes them.", "At a charge of −1 the extra electrons spread widely from each of the search's usual starting structures that settled in PBEsol, whose conduction band lies too low. So four distorted starting structures were relaxed again at a k-point where that band lies 0.60 eV higher. None gave a settled structure with those electrons localised in the gap. A DX centre isn't ruled out.", "O₂ is taken as no richer than at 1000 K and 1 bar, and all else is at 0 K. With the Fermi level less than 2.69 eV above the valence-band top its energy is below zero, so it would form until it had pushed the Fermi level back.", "Only the nearest neighbours are listed, so longer bonds may be left out. HSE06 often makes so wide a gap too narrow, by a few tenths of an eV or, in the widest, by over 2 eV, so levels may lie further from one edge or both than is given, and one just inside the true gap may be missed. The edges' error also passes into the formation energies of charged states, and of those with a shallow or localised carrier."], "on_the_method": {"known_error": "Twenty donors' levels were 0.15 eV from measured ones on average, but the seven deeper than 0.1 eV were 0.4 off and the worst 1.4; formation energies were 0.5 eV off for Schottky and Frenkel pairs, nearly all in halides, and a like calculation of neutral oxygen vacancies was 0.8 eV off."}}, "run_times": {"this_property": ["Our DFT code, r²SCAN single point (11 atoms, 100 k-points): 7 s on 4 vCPUs (Intel Xeon Platinum 8488C).", "Our DFT code, HSE06 single point with band energies (11 atoms, 100 k-points, bands at 1 k-point): 48 s on 16 vCPUs (AMD EPYC).", "Our DFT code, r²SCAN single point with band energies (11 atoms, 169 k-points, bands at 4 k-points): 10 s on 4 vCPUs (AMD EPYC).", "Our DFT code, r²SCAN DFPT Γ-point phonons, permittivity and Born charges with their ground state (11 atoms, 128 k-points, further k-points of its own for the field's response): 62 s on 16 vCPUs (AMD EPYC).", "pydefect, finite-size charge corrections, 10 runs: 2 s each on 4 vCPUs, summing to 20 s.", "Its runs, timed or not, include those on the perfect crystal, and any on an element, but not those behind its hull of competing phases."]}}